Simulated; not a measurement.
{"material": "amorphous SiO₂/largely crystalline HfO₂ with an oxide layer of Pr, at 10.9×10¹⁴ cations/cm²", "family": "thinner and thicker dipole layers between amorphous silica and largely crystalline hafnia", "design": {"dopant": "Pr", "codopant": null, "share": 50, "cations": 12}, "added_cations_1e14_per_cm2": {"Pr": 10.88}, "method": "Learned potentials made this structure. NEP89 quenched the two films, and PET-MAD relaxed them, and then, with every mass set to 25 u, melted the middle of the stack at 5000 K, held it at 3200 K for 4.5 ps, cooled it to 1400 K in 9 ps and then to 100 K, and relaxed it. r²SCAN in our DFT code at 500 eV (PAW, Γ point, dipole correction) then relaxed it for up to 12 steps, towards 0.12 eV/Å. Atoms tagged 0 stayed where the potentials put them, and those tagged 2 moved as one body. The undoped stacks' and crystalline oxides' values were calculated beforehand in our DFT code, with the same PAW files. A threshold shift is the vacuum step of a blank, which is the same stack with a layer of HfO₂, less this stack's. The learned potential is poor for open 4f shells, so it melted La in place of Pr, and only the DFT relaxation tells the two apart. There Pr is trivalent, with its 4f electrons held in the core, so their levels are left out of the gap. The blank's layer has as many cations as this one. What HSE06 adds to the blank is taken from a blank with eight. No cell was tested for whether bonds still join the silica to the hafnia.", "check_against_measurements": "At this dose the method failed its check. With La, Al and Y, mean shifts from the blank were 0.37 V off, where predicting no shift gives 0.29, though the three came out in the measured order. From the stack with no layer, which wasn't the check's zero, they were 0.20 V off. The measured values were interpolated or scaled from other doses, and the other elements and quantities are unchecked at this one. No measured shift was compared for Pr.", "limits": "There is no silicon channel, gate metal or fixed charge, and the layer was put at the interface by hand. The potentials have no explicit long-range electrostatics. PET-MAD's energies favour large dipoles more than r²SCAN's do, so it probably exaggerates differences between layers. The slab's free faces can set its gap. The melt's height is fixed by an assumed volume for each oxide, which the added thickness mostly repeats.", "note": "This is one small glass. Its step scatters from glass to glass by 0.6 to 1.2 V, depending on the layer, so only the mean of many is a prediction. A state's shares are as our DFT code divides it among the atoms, and another division would give other shares.", "caution": "Some of these results are doubtful; see the notes after them.", "zero_of_the_shifts": "The blank only adds HfO₂ to HfO₂, which should shift nothing, yet its vacuum step lies 0.41 ± 0.05 V from that of the stack with no layer, for an unknown cause. So the zero of these shifts is unsure by about that much, and those from the blank were mostly more negative than the measured ones.", "threshold_shift_of_all_cells_V": {"mean": -0.858, "standard_error": 0.08, "cells": 127, "mean_from_the_stack_with_no_layer": -0.445}, "r2SCAN": {"vacuum_step_hafnia_less_silica_eV": -1.92, "slab_gap_eV": 3.722, "highest_filled_state_shares": {"O": 0.95, "Si": 0.04, "Hf": 0.0, "Pr": 0.01}, "lowest_empty_state_shares": {"O": 0.4, "Si": 0.0, "Hf": 0.6, "Pr": 0.0}, "threshold_shift_V": -0.359, "largest_force_left_eV_per_angstrom": 0.114, "dopants": {"Pr": {"effective_coordination_number": 5.81, "oxygen_bond_angstrom": 2.43, "share_of_its_oxygens_on_Si": 0.51, "share_of_its_oxygens_on_Hf": 0.55}}, "Si_O_Si_bridges": 38, "oxygens_on_one_Si": 20, "O_O_bonds": 0}, "structure_from_the_learned_potentials": {"cell_angstrom": [10.5, 10.5, 31.0], "elements": "O O O Si O O Si O O Si Si Si O O Si Si O Si O Si O Si Si Si O O Si O Si O O O Si Si O O Si O O Si O O Si O O O O O O O O O O Si O Si Si O O Si O O O O O O O O Si O O O O Hf Hf O O O O O O O O Hf Hf O O Hf O O O Hf O O O O Hf Hf O O O O Hf O Hf O O O Hf O Hf Hf O O O O O Hf Hf Hf O O O Hf Hf O O Hf O Hf O O O Hf O Hf O O O O Hf O Hf O Pr Pr O O O Pr O O O O Pr Pr Pr Pr Pr Pr O O O O O Pr Pr O O O O Pr O O", "tags": "011011110011110001000010000011011101011110111101000011001110011110001010212112212221211212111111112222111222212212111221122122111222221121122211111111111111111111111111111111", "positions_angstrom": [[9.99, 1.163, 5.392], [7.609, 10.277, 11.245], [7.816, 2.508, 14.174], [6.334, 0.602, 7.182], [0.034, 8.526, 9.34], [7.062, 5.41, 12.591], [6.247, 4.926, 16.883], [0.305, 4.382, 12.537], [8.33, 4.993, 7.885], [7.31, 4.896, 9.149], [10.354, 1.73, 9.286], [4.178, 8.418, 9.84], [8.83, 1.407, 9.672], [0.398, 2.813, 10.386], [10.016, 8.405, 7.773], [2.273, 7.023, 7.002], [2.165, 5.665, 6.104], [7.715, 6.367, 11.469], [5.89, 4.426, 8.468], [10.462, 2.546, 6.181], [2.137, 4.033, 8.174], [7.879, 7.685, 5.959], [9.35, 1.973, 14.212], [8.198, 4.75, 6.268], [9.816, 9.944, 7.272], [5.176, 10.099, 6.63], [4.969, 8.501, 6.852], [7.59, 0.715, 6.164], [8.944, 10.082, 15.912], [7.194, 6.37, 9.919], [8.616, 7.689, 7.396], [3.17, 0.186, 13.696], [0.591, 2.864, 11.976], [0.441, 5.815, 11.735], [2.608, 6.528, 8.527], [7.62, 3.973, 10.388], [9.007, 10.452, 5.947], [9.977, 1.947, 12.712], [3.587, 4.528, 10.32], [7.347, 0.81, 9.961], [1.202, 9.406, 11.568], [3.49, 7.952, 6.408], [2.994, 1.828, 13.678], [1.1, 6.914, 12.715], [6.134, 1.733, 10.41], [7.444, 7.921, 11.973], [8.546, 9.016, 5.195], [9.599, 0.402, 14.619], [6.987, 0.029, 8.547], [0.841, 7.789, 7.051], [8.214, 6.169, 5.425], [1.482, 3.083, 5.821], [3.784, 7.347, 10.975], [6.459, 9.252, 11.803], [6.249, 7.796, 6.114], [5.566, 3.624, 7.069], [2.436, 5.124, 9.393], [6.497, 6.04, 15.677], [0.86, 0.487, 9.474], [2.477, 4.132, 6.589], [10.492, 2.224, 7.764], [7.379, 10.474, 15.848], [5.236, 9.339, 10.74], [2.786, 9.244, 9.471], [9.088, 8.524, 15.415], [5.664, 2.043, 7.382], [4.088, 3.887, 6.441], [4.992, 8.235, 8.441], [1.247, 9.506, 9.939], [6.736, 4.058, 6.021], [1.114, 5.526, 10.315], [9.41, 3.754, 5.838], [3.54, 0.375, 23.791], [8.63, 0.283, 21.562], [2.127, 5.632, 24.276], [2.28, 5.624, 22.111], [2.693, 9.054, 22.111], [8.748, 2.134, 25.756], [8.75, 9.129, 25.757], [5.013, 7.429, 20.23], [1.012, 0.383, 23.991], [6.263, 3.884, 23.991], [0.69, 9.133, 25.803], [1.207, 2.271, 20.158], [10.044, 0.382, 25.383], [4.164, 0.743, 16.771], [7.757, 4.222, 16.87], [2.128, 9.132, 24.276], [1.261, 8.852, 14.676], [8.749, 5.634, 25.758], [4.826, 10.17, 20.292], [8.76, 3.968, 21.645], [7.946, 4.324, 19.863], [10.008, 1.158, 20.327], [7.636, 7.369, 20.002], [4.849, 5.593, 21.931], [3.518, 7.225, 21.634], [6.205, 5.608, 20.362], [8.791, 7.377, 23.798], [3.498, 9.13, 25.749], [8.792, 0.378, 23.8], [0.689, 2.133, 25.804], [2.796, 10.251, 15.768], [0.794, 2.359, 18.209], [0.73, 7.546, 16.193], [6.264, 0.385, 23.99], [3.538, 3.879, 23.793], [1.01, 3.882, 23.988], [4.791, 7.382, 25.378], [2.581, 3.838, 20.026], [7.38, 9.133, 24.284], [2.126, 2.133, 24.275], [0.424, 5.013, 18.485], [5.937, 2.132, 25.804], [2.35, 7.109, 19.901], [10.037, 3.035, 15.23], [2.261, 2.124, 22.128], [4.791, 0.381, 25.376], [10.044, 3.882, 25.382], [3.506, 0.423, 21.652], [4.761, 1.997, 21.56], [1.013, 7.382, 23.99], [6.265, 7.384, 23.993], [3.867, 3.776, 21.658], [4.791, 3.882, 25.377], [5.938, 5.632, 25.805], [2.259, 6.318, 16.559], [8.769, 7.55, 21.695], [7.606, 5.653, 22.124], [7.378, 2.133, 24.283], [3.496, 2.13, 25.746], [3.498, 5.634, 25.748], [0.691, 5.631, 25.802], [10.044, 7.381, 25.382], [7.417, 9.139, 22.121], [1.195, 5.446, 20.256], [3.54, 7.378, 23.791], [7.928, 2.18, 22.067], [10.276, 7.809, 17.944], [8.789, 3.881, 23.8], [7.379, 5.633, 24.285], [5.938, 9.134, 25.804], [6.346, 9.041, 19.704], [2.047, 9.097, 17.312], [4.753, 1.877, 18.882], [3.14, 8.426, 12.893], [4.444, 2.538, 13.526], [6.067, 5.822, 18.243], [9.985, 6.249, 20.853], [1.333, 3.924, 16.524], [9.64, 0.037, 17.29], [0.131, 3.749, 21.116], [2.053, 2.368, 12.454], [9.916, 9.14, 21.291], [0.574, 9.553, 19.157], [8.437, 4.889, 14.532], [6.293, 8.442, 15.416], [8.68, 2.032, 18.305], [10.026, 8.795, 12.958], [3.808, 7.441, 17.872], [5.055, 3.878, 16.631], [5.882, 8.698, 17.848], [7.66, 0.086, 19.818], [5.179, 3.966, 20.028], [10.123, 5.874, 15.828], [5.421, 3.608, 11.334], [5.84, 1.88, 15.472], [6.591, 1.825, 17.786], [2.298, 1.966, 15.164], [5.836, 9.38, 13.282], [3.998, 8.656, 15.436], [8.88, 6.031, 18.232], [9.378, 6.393, 11.66], [2.368, 0.626, 19.956]]}, "structure_after_r2SCAN": {"cell_angstrom": [10.5, 10.5, 31.0], "elements": "O O O Si O O Si O O Si Si Si O O Si Si O Si O Si O Si Si Si O O Si O Si O O O Si Si O O Si O O Si O O Si O O O O O O O O O O Si O Si Si O O Si O O O O O O O O Si O O O O Hf Hf O O O O O O O O Hf Hf O O Hf O O O Hf O O O O Hf Hf O O O O Hf O Hf O O O Hf O Hf Hf O O O O O Hf Hf Hf O O O Hf Hf O O Hf O Hf O O O Hf O Hf O O O O Hf O Hf O Pr Pr O O O Pr O O O O Pr Pr Pr Pr Pr Pr O O O O O Pr Pr O O O O Pr O O", "tags": "011011110011110001000010000011011101011110111101000011001110011110001010212112212221211212111111112222111222212212111221122122111222221121122211111111111111111111111111111111", "positions_angstrom": [[9.99, 1.163, 5.392], [7.705, 10.092, 11.136], [7.565, 2.239, 13.72], [6.334, 0.602, 7.182], [0.002, 8.527, 9.342], [6.694, 5.353, 12.433], [5.961, 4.54, 16.383], [0.12, 4.26, 12.467], [8.33, 4.993, 7.885], [7.31, 4.896, 9.149], [10.361, 1.693, 9.244], [4.192, 8.405, 9.831], [8.865, 1.333, 9.662], [0.331, 2.856, 10.266], [10.016, 8.405, 7.773], [2.273, 7.023, 7.002], [2.165, 5.665, 6.104], [7.466, 6.318, 11.407], [5.89, 4.426, 8.468], [10.462, 2.546, 6.181], [2.137, 4.033, 8.174], [7.879, 7.685, 5.959], [9.068, 1.662, 13.9], [8.198, 4.75, 6.268], [9.816, 9.944, 7.272], [5.176, 10.099, 6.63], [4.969, 8.501, 6.852], [7.59, 0.715, 6.164], [8.722, 9.682, 15.527], [7.09, 6.4, 9.836], [8.616, 7.689, 7.396], [3.112, 0.006, 13.398], [0.476, 2.773, 11.844], [0.22, 5.697, 11.656], [2.608, 6.528, 8.527], [7.646, 4.021, 10.409], [9.007, 10.452, 5.947], [9.897, 1.781, 12.515], [3.442, 4.527, 10.384], [7.393, 0.75, 9.957], [1.114, 9.379, 11.512], [3.49, 7.952, 6.408], [2.878, 1.634, 13.386], [0.87, 6.794, 12.634], [6.212, 1.645, 10.5], [7.175, 7.838, 12.059], [8.546, 9.016, 5.195], [9.189, 0.052, 14.166], [6.987, 0.029, 8.547], [0.841, 7.789, 7.051], [8.214, 6.169, 5.425], [1.482, 3.083, 5.821], [3.88, 7.27, 10.912], [6.403, 9.312, 11.776], [6.249, 7.796, 6.114], [5.566, 3.624, 7.069], [2.356, 5.127, 9.393], [6.206, 5.66, 15.182], [0.912, 0.491, 9.435], [2.477, 4.132, 6.589], [10.492, 2.224, 7.764], [7.163, 9.972, 15.644], [5.188, 9.383, 10.727], [2.772, 9.191, 9.487], [8.902, 8.148, 14.964], [5.664, 2.043, 7.382], [4.088, 3.887, 6.441], [4.992, 8.235, 8.441], [1.237, 9.502, 9.908], [6.736, 4.058, 6.021], [0.954, 5.517, 10.244], [9.41, 3.754, 5.838], [3.256, 0.038, 23.168], [8.343, -0.025, 20.899], [1.844, 5.294, 23.653], [1.973, 5.287, 21.512], [2.413, 8.717, 21.497], [8.465, 1.796, 25.132], [8.467, 8.792, 25.134], [4.748, 7.12, 19.678], [0.729, 0.045, 23.368], [5.98, 3.546, 23.368], [0.407, 8.795, 25.18], [0.993, 1.93, 19.559], [9.76, 0.044, 24.76], [3.986, 0.388, 16.393], [7.533, 3.959, 16.405], [1.845, 8.794, 23.653], [0.989, 8.777, 14.387], [8.466, 5.296, 25.135], [4.582, 9.852, 19.67], [8.503, 3.635, 21.028], [7.693, 3.973, 19.263], [9.746, 0.853, 19.68], [7.375, 7.028, 19.396], [4.547, 5.266, 21.348], [3.219, 6.883, 21.022], [5.923, 5.285, 19.798], [8.508, 7.039, 23.175], [3.215, 8.792, 25.126], [8.508, 0.04, 23.177], [0.406, 1.795, 25.181], [2.545, 10.015, 15.418], [0.727, 1.982, 17.615], [0.484, 7.231, 15.71], [5.981, 0.047, 23.367], [3.255, 3.542, 23.17], [0.727, 3.544, 23.365], [4.508, 7.044, 24.754], [2.323, 3.536, 19.429], [7.096, 8.796, 23.66], [1.843, 1.796, 23.652], [0.048, 4.532, 17.959], [5.654, 1.795, 25.181], [2.08, 6.735, 19.294], [9.648, 2.558, 15.126], [2.019, 1.792, 21.517], [4.508, 0.044, 24.753], [9.76, 3.544, 24.759], [3.265, 0.075, 21.028], [4.516, 1.658, 20.982], [0.73, 7.044, 23.367], [5.981, 7.046, 23.369], [3.601, 3.432, 21.052], [4.508, 3.544, 24.754], [5.655, 5.294, 25.182], [2.012, 5.965, 16.026], [8.5, 7.226, 21.084], [7.317, 5.316, 21.519], [7.095, 1.796, 23.659], [3.213, 1.793, 25.123], [3.215, 5.296, 25.124], [0.408, 5.293, 25.179], [9.76, 7.044, 24.759], [7.137, 8.804, 21.503], [0.904, 5.088, 19.662], [3.257, 7.04, 23.168], [7.655, 1.851, 21.459], [10.077, 7.442, 17.458], [8.505, 3.543, 23.177], [7.096, 5.295, 23.661], [5.655, 8.797, 25.181], [6.091, 8.696, 19.109], [1.878, 8.748, 16.898], [4.729, 1.544, 18.343], [2.825, 8.201, 12.71], [4.307, 2.383, 13.232], [5.74, 5.475, 17.71], [9.691, 5.877, 20.283], [1.11, 3.663, 16.004], [9.539, -0.29, 16.803], [-0.124, 3.384, 20.541], [1.946, 2.263, 12.215], [9.637, 8.813, 20.693], [0.329, 9.268, 18.629], [8.173, 4.563, 14.164], [6.077, 8.054, 14.942], [8.643, 1.894, 17.587], [9.742, 8.689, 12.617], [3.548, 7.121, 17.344], [4.85, 3.416, 16.158], [5.648, 8.284, 17.268], [7.364, -0.243, 19.209], [4.936, 3.632, 19.481], [9.875, 5.546, 15.373], [5.323, 3.546, 11.271], [5.678, 1.293, 14.952], [6.534, 1.532, 17.15], [2.102, 1.728, 14.83], [5.935, 9.73, 13.243], [3.764, 8.354, 14.963], [8.601, 5.716, 17.703], [9.137, 6.289, 11.663], [2.096, 0.249, 19.395]]}, "notes_on_the_results": {"known_limit": "Where our DFT code holds a lanthanide's 4f shell in the core, it uses pslibrary's PAW files with an added f projector. That projector was set by agreement with VASP, so a repeat in VASP isn't wholly independent. "}, "run_times": ["melt and quench of 2 cells with the learned potential PET-MAD, 64 runs (174 atoms): 2,315 to 6,805 s each on 4 vCPUs (AMD EPYC, Intel Xeon).", "r²SCAN relaxation in our DFT code, 128 runs (174 atoms): 188 to 1,014 s each on 16 vCPUs (AMD EPYC, Intel Xeon).", "HSE06 single point in our DFT code, 4 runs (174 atoms): 614 to 946 s each on 16 vCPUs (AMD EPYC, Intel Xeon)."]}